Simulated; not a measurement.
{"formula": "MgRuRh6", "space_group": "P4/mmm", "property": "optical response and colour of a metal", "method": {"name": "r²SCAN", "program": "dft", "known_error": "In our tests on 21 metals, its reflectance near 633 nm missed the measured one by 4 percentage points in the median, but by 19 to 28 in copper, TiN and AuAl₂, and in an earlier test by 38 in VN."}, "notes": ["The spectrum is that of independent particles, without local fields or spin–orbit coupling. The free electrons' damping isn't calculated, but taken as 0.1 eV. The transitions between bands are smeared by 0.1 eV, and their lifetimes, which would smooth peaks and dips, are left out.", "A reflectance is a flat surface's at normal incidence, and the colour is that of its mirror reflection in daylight. They and ε are means over polarisations. The film is free-standing and has that mean ε, and the sunlight is AM1.5G. The sphere is far smaller than the wavelength, and a value for a range is a mean over photon energy. The dip is the lowest clear local minimum from 390 to 750 nm, and its place is only rough.", "The lowest plasmon is taken as the first energy at which ε₁ rises through zero with an ε₂ under 2, or under 5 if that zero is sharp. The strongest peak of energy loss can lie far higher. Over 8 eV ε₁ often grazes zero, so the plasmon can be many eV wide, and another zero could have counted. Its energy hasn't been tested against measurement."], "values": {"unscreened_plasma_energy_of_free_electrons_eV": 5.77, "least_unscreened_plasma_energy_over_polarisations_eV": 4.36, "polarisation_of_plasmon_and_onset": "across c", "lowest_plasmon_eV": 8.54, "interband_onset_eV": null, "reflectance_percent": {"450 nm": 74, "550 nm": 77, "633 nm": 79, "650 nm": 79}, "permittivity_at_633_nm": {"ε1": -32, "ε2": 39}, "dip_in_reflectance": {"wavelength_nm": 420, "reflectance_percent": 73}, "interband_ε2": {"0.5 eV": 121, "0.75 eV": 97, "1 eV": 94, "1.25 eV": 89, "1.5 eV": 63, "2 eV": 36, "3 eV": 18, "5 eV": 4.9}, "plasmonic_quality_−ε1/ε2_at_633_nm": 0.83, "colour_CIELAB": {"L*": 90, "a*": 1, "b*": 3, "C*": 3}, "sunlight_absorbed_by_an_opaque_piece_percent": 22, "daylight_through_a_10_nm_film_percent": 10, "width_of_hyperbolic_range_eV": 0.0, "absorption_of_a_small_sphere_in_water_um2_per_um3": {"400 to 700 nm": 7.2, "700 to 1350 nm": 1.7}, "mean_interband_ε2_from_800_to_2500_nm": 91}, "structure": {"cell": {"a": 3.806, "c": 7.689}, "sites": [["Mg", "1a", 0, 0, 0], ["Ru", "1b", 0, 0, 0.5], ["Rh", "1c", 0.5, 0.5, 0], ["Rh", "1d", 0.5, 0.5, 0.5], ["Rh", "4i", 0, 0.5, 0.2584]], "relaxed_in": "r²SCAN", "starting_structure": "a calculated one from the Alexandria database"}, "ground_state": {"method": "r²SCAN", "program": "dft", "energy_above_hull_meV_per_atom": 28, "magnetic_order": "none"}, "notes_on_the_results": {"notes": ["The free electrons' plasma energy is 5.77 eV (6.4 across c and 4.4 along c). The plasmon is given for light polarised across c, where the crystal conducts best. With the transitions between bands, the lowest plasmon lies at 8.54 eV, where that polarisation's ε₁ rises through zero and ε₂, with the free electrons' part, is 1.7.", "For light polarised across c, the ε₂ of the transitions between bands is already over 1 at 0.3 eV, the lowest energy that is looked at, so no onset is given. A clear window, in which it stays under 1 just above the plasmon, is looked for only where the plasmon lies under 5 eV.", "The absorption of a small sphere of it in water has no strong, clear peak between 0.5 and 5 eV, but rises to 92 μm² per μm³ by 5 eV. The sphere's plasmon needs ε₁ near −3.5 and a small ε₂.", "From 0.56 eV to 1.21 eV, ε₁ is negative for one polarisation and positive for another. But to count as hyperbolic it has to be larger in size than ε₂ in both, and no such range is 0.05 eV wide. Within that stretch it comes nearest at 0.76 eV, where ε is −49 + 102i across c and 25 + 107i along c."]}, "run_times": {"this_property": ["r²SCAN single point with independent-particle optics (8 atoms, 512 k-points, 137 bands, k·p interpolation between the k-points): 2.1 min on 4 vCPUs (AMD EPYC)."]}}